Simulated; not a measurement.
{"material": "amorphous Zr₃₉Hf₃₇La₂₄ oxynitride with 29% N", "family": "amorphous high-κ oxides", "design": {"base": "La", "second": "Hf", "second_percent": 37, "third": "Zr", "third_percent": 39, "fourth": null, "fourth_percent": 0, "nitrogen": 29}, "nominal_atomic_percent": {"Hf": 14.0, "La": 9.08, "N": 18.02, "O": 44.13, "Zr": 14.76}, "method": "The learned potential PET-MAD-S 1.6 cooled 6 melts of about 100 atoms (starting temperature 4400 to 4500 K) at 96 to 99 K/ps, with its pressure corrected to DFT's, to 45% of their starting temperature, and then to 300 K in a few ps. r²SCAN+rVV10 then relaxed each glass's atoms and volume at 0 K. Springs kept the hot anions from pairing. So fast a quench leaves more disorder than a real glass has, and the composition may really crystallise or unmix. VASP then calculated the cells in r²SCAN+rVV10 at one k-point, without spin. A cell counts as relaxed if no force is over 0.15 eV/Å. A learned potential proposes how the ions follow a strain or a field, and directions in which it slides are pinned. That can leave one cell's modulus a fifth too high. The moduli are Voigt's averages, an upper bound. Neighbours are counted within 1.32 times the cation's usual distance to its three nearest anions, and their means are over the cations. The mean bond length averages each kind of bond's median. The formation energy is from the elements' crystals and molecules, whose runs had their own cutoff and k-meshes, with no correction. The electrons' responses are plain r²SCAN's. The spectrum is of independent electrons on a finer mesh, with the empty bands raised by HSE06's shift. Tauc's line is fitted where α is 30,000 to 200,000 per cm, and no gap is given where it ends well below the cells' lowest transitions. The index is at 633 nm, from ε∞ in a finite field, with that spectrum's dispersion.", "check_against_measurements": {"summary": "Against measurements on dense films and bulk glasses of oxides and oxynitrides, this method's mean error, and its root-mean-square error in a change, were: density 1% low and 5% (45 cases); Young's modulus 18% low and 21% (29 cases); index 1% high and 3% (34 cases); dielectric constant κ 3% low and 37% (76 cases); Tauc gap 13% low and 23% (31 cases, and 1 with no value). Over amorphous materials of all sorts, they were 1% high and 2% for 50 bond lengths, and 1% high and 13% for 53 coordination numbers. No formation energy or thermal conductivity was compared.", "properties": {"density": {"bar": "met", "least_change_taken_as_resolved": "12%"}, "Young's modulus": {"bar": "missed, with an error in a change of 21% (23% among films), against a bar of 11% and 64% for predicting no change", "least_change_taken_as_resolved": "26%"}, "refractive index": {"bar": "missed, with an error in a change of 4.1% among films, against a bar of 3.5% and 19% for predicting no change", "least_change_taken_as_resolved": "7%"}, "dielectric constant κ": {"bar": "missed, with an error in a change of 37% (45% among films), against a bar of 15% and 90% for predicting no change", "least_change_taken_as_resolved": "57%"}, "Tauc gap": {"bar": "missed, with an error in a change of 23%, against a bar of 9% and 39% for predicting no change", "least_change_taken_as_resolved": "26%"}, "mean bond length": {"bar": "missed, with an error in a change of 2.7% among films, against a bar of 2% and 22% for predicting no change", "least_change_taken_as_resolved": "4%"}, "mean coordination number": {"bar": "missed, with an error in a change of 13% (15% among films), against a bar of 10% and 69% for predicting no change", "least_change_taken_as_resolved": "17%"}}}, "known_limit": "In the comparison with measurements, five of nine films with much La or Zr had a calculated κ of 1.6 to 1.8 times the measured one, though two of LaLuO₃ had a third too little. So a rise in κ that comes from adding either may not be real.", "density_g_per_cm3": {"mean": 7.257, "standard_error": 0.094, "cells": 6}, "youngs_modulus_gpa": {"mean": 119.915, "standard_error": 6.057, "cells": 6}, "refractive_index": {"mean": 2.357, "standard_error": 0.011, "cells": 4}, "static_dielectric_constant": {"mean": 28.164, "standard_error": 1.216, "cells": 4}, "tauc_gap_ev": {"mean": 3.482, "standard_error": 0.087, "cells": 4}, "mean_coordination": {"mean": 6.186, "standard_error": 0.058, "cells": 6}, "mean_bond_length_angstrom": {"mean": 2.239, "standard_error": 0.003, "cells": 6}, "formation_energy_ev_per_atom": {"mean": -3.088, "standard_error": 0.006, "cells": 6}, "reuss_lower_bound_on_youngs_modulus_gpa": 105.629, "neighbours": {"Hf": {"N": {"number": 2.119, "median_distance_angstrom": 2.118}, "O": {"number": 3.607, "median_distance_angstrom": 2.108}}, "La": {"N": {"number": 1.481, "median_distance_angstrom": 2.603}, "O": {"number": 5.759, "median_distance_angstrom": 2.504}}, "N": {"Hf": {"number": 1.648, "median_distance_angstrom": 2.118}, "La": {"number": 0.741, "median_distance_angstrom": 2.603}, "Zr": {"number": 1.62, "median_distance_angstrom": 2.146}}, "O": {"Hf": {"number": 1.152, "median_distance_angstrom": 2.108}, "La": {"number": 1.183, "median_distance_angstrom": 2.504}, "Zr": {"number": 1.335, "median_distance_angstrom": 2.142}}, "Zr": {"N": {"number": 1.989, "median_distance_angstrom": 2.146}, "O": {"number": 3.989, "median_distance_angstrom": 2.142}}}, "spectrum": {"note": "Near and below the gap it includes the defect states that so fast a quench leaves.", "photon_energy_ev": [2.5, 3.0, 3.5, 4.0, 4.5, 5.0, 5.5, 6.0, 6.5], "epsilon_2": [0.0, 0.0, 0.032, 0.493, 1.613, 3.081, 4.055, 4.777, 5.346]}, "notes_on_the_results": {"remarks": ["HSE06's highest filled and lowest empty levels at Γ, which may be a defect's, lie 3.20, 3.67, 4.02, 3.45 eV apart in the cells. It puts the six levels on each side of the gap 0.86 eV further apart, on average, than r²SCAN does.", "Tauc's line is fitted to the cells' mean r²SCAN spectrum of independent electrons, raised by that much, where α is 30,000 to 200,000 cm⁻¹. α first reaches 10,000 cm⁻¹ at 3.75 eV and 100,000 cm⁻¹ at 4.40 eV.", "The cells' own indices are 2.324, 2.367, 2.359, 2.377, and those cells' mean density is 7.327 g/cm³."]}, "run_times": ["melt and quench on the learned potential PET-MAD-S 1.6 (with VASP's single points, to correct its pressure), 6 runs (95 to 103 atoms): 7,395 to 11,347 s each on 4 vCPUs (AMD EPYC).", "r²SCAN+rVV10 relaxation in VASP, 6 runs (95 to 103 atoms): 653 to 7,182 s each on 16 vCPUs (AMD EPYC, Intel Xeon).", "r²SCAN response to a field in VASP, 4 runs (95 to 103 atoms): 2,577 to 4,084 s each on 16 vCPUs (AMD EPYC, Intel Xeon).", "r²SCAN+rVV10 force constants in VASP, 4 runs (95 to 103 atoms): 676 to 1,182 s each on 16 vCPUs (AMD EPYC, Intel Xeon).", "r²SCAN+rVV10 elastic constants in VASP, 6 runs (95 to 103 atoms): 1,308 to 3,447 s each on 16 vCPUs (AMD EPYC, Intel Xeon).", "HSE06 levels in VASP, 4 runs (95 to 103 atoms): 206 to 452 s each on 16 vCPUs (AMD EPYC, Intel Xeon).", "r²SCAN optical spectrum in VASP, 4 runs (95 to 103 atoms): 954 to 1,739 s each on 16 vCPUs (AMD EPYC)."]}